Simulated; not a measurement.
{"formula": "KAg2TaSe4", "space_group": "Ama2", "property": "piezoelectric response", "method": {"name": "r²SCAN+rVV10, from the Berry phases and stresses of strained cells, the Born charges and the vibrations at Γ, at 0 K, with the response to a field in r²SCAN", "program": "dft", "known_error": "In our tests of r²SCAN on three crystals like wurtzite, d₃₃ was 2 to 20% from the measured one, and a soft crystal's coefficients, or those whose electrons' and atoms' parts largely cancel, can be much further off."}, "notes": ["The coefficients are the independent ones of one domain, in Voigt's notation, with x along a and y in the plane of a and b. e is for a held strain, and d for a free crystal. Both change sign in the inverted crystal.", "The values leave out spin–orbit coupling.", "The remaining notes are on the crystal's structure and ground state.", "r²SCAN+rVV10 puts Cu's and Ag's filled d levels too high, so such a compound's gap is typically 0.6 to 1.1 eV too narrow, and can close."], "caution": "Some of these results are doubtful; see the notes after them.", "values": {"largest_longitudinal_e_C_per_m2": null, "largest_longitudinal_d_pC_per_N": null, "largest_shear_d_pC_per_N": null, "size_of_hydrostatic_d_pC_per_N": null, "largest_longitudinal_g_mV_m_per_N": null, "largest_thickness_coupling_k2_percent": null, "largest_shear_thickness_coupling_k2_percent": null, "largest_clamped_film_e31f_C_per_m2": null, "largest_harvesting_figure_GPa": null, "e_C_per_m2": null, "d_pC_per_N": null}, "structure": {"cell": {"a": 7.849, "b": 19.693, "c": 6.033}, "sites": [["K", "4b", 0.25, 0.1855, 0], ["Ag", "4a", 0, 0, 0.2824], ["Ag", "4b", 0.25, 0.3803, 0.2242], ["Ta", "4b", 0.25, 0.3839, 0.7231], ["Se", "4b", 0.25, 0.2808, 0.51], ["Se", "4b", 0.25, 0.4861, 0.4876], ["Se", "8c", -0.008, 0.3785, 0.949]], "relaxed_in": "r²SCAN+rVV10", "starting_structure": "a calculated one from the Materials Project"}, "ground_state": {"method": "r²SCAN+rVV10", "program": "dft", "energy_above_hull_meV_per_atom": 18, "magnetic_order": "none"}, "notes_on_the_results": {"notes": ["No reliable coefficients were found. With the atoms free, the lowest eigenvalue of the elastic constants, which counts a shear's constant twice, is −25.0 GPa, and still −6.3 GPa with the vibrations and strains stiffened by their likely error, so in this method the structure is mechanically unstable. The lowest eigenvalue belongs to the strain ε₅, with x along a and y in the plane of a and b. What the strained cells gave in r²SCAN+rVV10 follows. Those numbers are for a cell that is held in this shape, and don't count as results. Elastic constants, with the atoms free and no field: C₁₁ = 24.0, C₁₂ = 17.7, C₁₃ = 7.2, C₂₂ = 30.3, C₂₃ = 11.0, C₃₃ = 53.3, C₄₄ = 3.8, C₅₅ = −12.5 and C₆₆ = 7.2 GPa. Piezoelectric stress coefficients, with x along a and y in the plane of a and b: e₁₅ = 2.02, e₂₄ = 0.17, e₃₁ = 0.10, e₃₂ = 0.15 and e₃₃ = 0.24 C/m².", "The lowest vibration at Γ, at 12 cm⁻¹, is too near zero to tell whether the crystal would distort."]}, "run_times": {"this_property": ["r²SCAN+rVV10 finite-difference Γ-point phonons with their ground state (16 atoms, 36 k-points): 3.9 min on 16 vCPUs (Intel Xeon).", "r²SCAN DFPT permittivity and Born charges with their ground state (16 atoms, 36 k-points, further k-points of its own for the field's response): 42 s on 16 vCPUs (Intel Xeon).", "r²SCAN+rVV10 single point with Berry-phase polarisation, 7 runs (16 atoms, 180 k-points): 24 to 58 s each on 16 vCPUs, summing to 4.6 min.", "Together these used 2.4 vCPU-hours."]}}